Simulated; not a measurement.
{"formula": "HfF4·3H2O", "space_group": "P2_1/c", "property": "refractive index and optical absorption", "method": {"name": "r²SCAN+rVV10 by independent particles, moved to HSE06's gap, without excitons, local fields, phonons or spin–orbit coupling", "program": "dft", "known_error": "In our tests on 54 crystals with direct gaps over 1.2 eV, it missed the refractive index measured below the gap by 3% on average, while Abbe numbers were about a quarter too high, and absorption near the edge was often only half the measured."}, "notes": ["Local fields would lower the index and the absorption most for light polarised perpendicular to its chains.", "The onsets share the error of HSE06's gap. In our tests on 19 crystals other than halides to which it gave over 6 eV, HSE06 missed the measured gap, mostly an edge of absorption, by 0.65 eV on average, and was usually too narrow.", "The remaining notes are on the crystal's structure and ground state.", "The gap in r²SCAN+rVV10 is typically 20 to 30% too narrow, by our tests."], "structure": {"cell": {"a": 6.721, "b": 10.139, "c": 7.65, "beta": 103.99}, "sites": [["Hf", "4e", 0.2409, 0.0422, 0.4631], ["O", "4e", 0.262, 0.6319, 0.4433], ["O", "4e", 0.2479, 0.6289, 0.7912], ["O", "4e", 0.2905, 0.2463, 0.9893], ["H", "4e", 0.1152, 0.6175, 0.3911], ["H", "4e", 0.2328, 0.1959, 0.0751], ["H", "4e", 0.2683, 0.627, 0.6676], ["H", "4e", 0.2706, 0.7188, 0.8428], ["H", "4e", 0.2825, 0.1907, 0.882], ["H", "4e", 0.326, 0.5659, 0.3826], ["F", "4e", 0.0645, 0.607, 0.048], ["F", "4e", 0.1339, 0.1059, 0.2037], ["F", "4e", 0.2721, 0.0875, 0.7271], ["F", "4e", 0.482, 0.5794, 0.1123]], "relaxed_in": "r²SCAN+rVV10", "starting_structure": "a calculated one from the Materials Project"}, "values": {"refractive_index_at_long_wavelengths": 1.5, "electronic_permittivity": 2.25, "refractive_index_at_589_nm": 1.51, "refractive_index_at_589_nm_by_polarisation": {"nearly perpendicular to the bc plane": 1.48, "along b": 1.51, "at 10° from c": 1.54}, "birefringence_at_long_wavelengths": 0.052, "birefringence_at_589_nm": 0.054, "abbe_number": 92, "onset_of_direct_absorption_at_1_per_μm_eV": 8.32, "onset_above_band_gap_eV": 0.06, "onset_of_direct_absorption_at_10_per_μm_eV": 8.72, "direct_absorption_at_589_nm_per_μm": 0, "efficiency_of_an_ideal_solar_cell_0.5_μm_thick_by_direct_absorption_percent": 0.0}, "ground_state": {"method": "r²SCAN+rVV10", "program": "dft", "energy_above_hull_meV_per_atom": 0, "magnetic_order": "none"}, "notes_on_the_results": {"notes": ["Every transition is moved up by 1.50 eV, which makes the least direct gap 8.26 eV, as in HSE06. That is also its band gap.", "The transition across r²SCAN+rVV10's least direct gap, at Γ, is weak: its Kane energy 2|p|²/m is 0.10 eV, as a mean over polarisations. The first transition at that point whose mean Kane energy is 1 eV or more lies 0.72 eV higher.", "Some polarisation reaches 1 per μm at 8.28 eV, and at 8.40 eV all of them do, a spread of 0.12 eV. The first polarisation lies at 33° from c and the last at 26° from a, 69° apart.", "Up to 15 eV, the mean ε₂, smoothed by 0.1 eV, has peaks of 0.42 at 8.8 eV and 2.9 at 12.9 eV."]}, "run_times": {"this_property": ["HSE06 single point with band energies (56 atoms, 12 k-points, bands at 7 k-points): 37 s on 16 vCPUs (AMD EPYC).", "r²SCAN+rVV10 single point with independent-particle optics (56 atoms, 40 k-points, 319 bands, k·p interpolation between the k-points): 84 s on 16 vCPUs (AMD EPYC).", "r²SCAN+rVV10 single point with independent-particle optics (56 atoms, 40 k-points, 1 k-point for the optics, 121 empty bands): 40 s on 16 vCPUs (AMD EPYC).", "Together these used 43 vCPU-minutes."]}}